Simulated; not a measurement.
{"formula": "CuAuAl4", "space_group": "P4/mmm", "property": "surface energy and work function", "of": {"face": "(1 0 0)", "termination": "half a plane of CuAl2, with AuAl2 at 2.06 Å beneath it as cut"}, "method": {"name": "r²SCAN on a slab", "program": "dft", "known_error": "In our r²SCAN tests, work functions were 0.2 eV too low on average and up to 0.7 (37 faces of 16 crystals), and five elements' mean surface energies within 21% of measurement; compounds' are untested."}, "notes": ["The surface stress is rough: in our test on one face of a metal, it went from 0.8 to 1.9 N/m with the mesh and the thickness.", "The cut leaves half of one plane on each side, and a face that ends in a whole plane can have very different values.", "The cut breaks 20.3 Al–Al (2.91 to 3.19 Å), 8.1 Au–Al (2.61 Å) and 8.1 Cu–Al (2.49 Å) bonds per nm², for the two new faces together.", "The slab is bare and stoichiometric. A learned potential (PET-OMat) chose its cut and starting positions, from which r²SCAN relaxed it. A reconstruction may have been missed, and no other thickness was tried.", "The values leave out spin–orbit coupling."], "values": {"surface_energy_J_per_m2": 1.45, "work_function_eV": 4.39, "tensile_surface_stress_averaged_over_directions_N_per_m": 0.4, "outer_atoms_move_out_from_slab_middle_A": {"Cu": -0.11, "Al": -0.15}}, "structure": {"cell": {"a": 4.121, "c": 5.977}, "sites": [["Cu", "1a", 0, 0, 0], ["Au", "1d", 0.5, 0.5, 0.5], ["Al", "4i", 0, 0.5, 0.2333]], "relaxed_in": "r²SCAN", "starting_structure": "a calculated one from the Alexandria database", "slab": {"atoms": 48, "thickness_A": 16.5, "surface_cell": {"a": 4.12, "b": 11.95, "gamma": 90.0}}}, "ground_state": {"method": "r²SCAN", "program": "dft", "energy_above_hull_meV_per_atom": 5, "magnetic_order": "none"}, "notes_on_the_results": {"notes": ["Another cut of this face gives 1.39 J/m², as the mean of its two sides."]}, "run_times": {"this_property": ["The learned potential PET-OMat, first guess at the structure, which DFT may not use (6 atoms): 10 s on 4 vCPUs (AMD EPYC).", "The learned potential PET-OMat, screening and relaxations of candidate slabs, 3 runs (at most 112 atoms): from 51 s (1 face) to 3.9 min (13 faces) on 16 vCPUs (AMD EPYC), summing to 5.8 min.", "r²SCAN relaxation in a fixed cell, 5 runs (cell with vacuum): from 15 s (18 atoms, 81 k-points, 4 steps) to 79 s (48 atoms, 36 k-points, 4 steps) on 16 vCPUs (Intel Xeon), summing to 3.3 min.", "r²SCAN single point, 7 runs: from 12 s (12 atoms, 1,120 k-points) to 70 s (48 atoms, 70 k-points, cell with vacuum) on 16 vCPUs (Intel Xeon), summing to 4.4 min.", "r²SCAN single point, 3 runs (6 atoms): from 16 s (2,156 k-points) to 60 s (2,240 k-points) on 4 vCPUs (Intel Xeon), summing to 2.0 min.", "Together these used 3.7 vCPU-hours.", "These runs were for 5 cuts of its faces together."]}}